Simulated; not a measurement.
{"formula": "Na", "space_group": "Im-3m", "property": "surface energy and work function", "of": {"face": "(2 1 1)", "termination": "Na, with Na at 1.72 Å beneath it as cut"}, "method": {"name": "r²SCAN on a slab", "program": "dft", "known_error": "In our r²SCAN tests, work functions were 0.2 eV too low on average and up to 0.7 (37 faces of 16 crystals), and five elements' mean surface energies within 21% of measurement; compounds' are untested."}, "notes": ["The surface stress is rough: in our test on one face of a metal, it went from 0.8 to 1.9 N/m with the mesh and the thickness.", "The cut breaks 18.3 Na–Na (3.66 Å) bonds per nm², for the two new faces together.", "The slab is bare and stoichiometric. A learned potential (PET-OMat) chose its cut and starting positions, from which r²SCAN relaxed it. A reconstruction may have been missed, and no other thickness was tried."], "caution": "Some of these results are doubtful; see the notes after them.", "structure": {"cell": {"a": 4.224}, "sites": [["Na", "2a", 0, 0, 0]], "relaxed_in": "r²SCAN", "starting_structure": "a measured one from the Crystallography Open Database", "slab": {"atoms": 9, "thickness_A": 15.5, "surface_cell": {"a": 3.66, "b": 5.97, "gamma": 90.0}}}, "values": {"surface_energy_J_per_m2": 0.26, "work_function_eV": 2.73, "tensile_surface_stress_averaged_over_directions_N_per_m": 0.1, "outer_atoms_move_out_from_slab_middle_A": {"Na": -0.12}}, "measured": ["The measured work function is 2.75 eV, on a polycrystal (quoted by Sheekhoon et al., arXiv:2602.15426, 2026).", "The measured mean surface energy is 0.234 J/m², estimated from the liquid's surface energy at the melting point (quoted by Seymour et al., ChemSusChem, 2023).", "A measured value depends on the face, and on how clean and flat the surface was.", "Measured on Na (Im-3m): mean surface energy 0.28 J/m².", "Measured on Na (bcc, Im-3m): mean surface energy 0.273 J/m² (polycrystal, ultrasonic measurement).", "Measured on Na (Im-3m): work function 2.7 eV (polycrystal).", "Measured on Na (Im-3m): work function 2.7 eV (polycrystal, preferred literature value).", "Measured on Na (Im-3m): work function 2.75 eV (very pure sample)."], "ground_state": {"method": "r²SCAN", "program": "dft", "energy_above_hull_meV_per_atom": 0, "magnetic_order": "none"}, "notes_on_the_results": {"notes": ["The atoms of so soft a crystal can stay where the learned potential left them, with forces under the limit, so the outer atoms' moves are unsure.", "Another cut of this face gives 0.26 J/m²."]}, "run_times": {"this_property": ["The learned potential PET-OMat, first guess at the structure, which DFT may not use (1 atom): 8 s on 4 vCPUs (AMD EPYC).", "The learned potential PET-OMat, screening and relaxations of candidate slabs, 3 runs (at most 112 atoms): from 21 s (1 face) to 44 s (7 faces) on 16 vCPUs (AMD EPYC), summing to 87 s.", "r²SCAN relaxation in a fixed cell, 2 runs (cell with vacuum, 2 steps): 11 s (5 atoms, 100 k-points) and 16 s (7 atoms, 81 k-points) on 4 vCPUs (AMD EPYC).", "r²SCAN relaxation in a fixed cell, 3 runs (cell with vacuum): from 11 s (14 atoms, 45 k-points, 2 steps) to 41 s (18 atoms, 40 k-points, 5 steps) on 16 vCPUs (AMD EPYC), summing to 63 s.", "r²SCAN single point, 6 runs: from 14 s (1 atom, 4,950 k-points) to 49 s (1 atom, 5,700 k-points) on 4 vCPUs (AMD EPYC), summing to 2.8 min.", "r²SCAN single point, 4 runs: from 12 s (9 atoms, 150 k-points, cell with vacuum) to 27 s (18 atoms, 75 k-points, cell with vacuum) on 16 vCPUs (AMD EPYC), summing to 76 s.", "Together these used 74 vCPU-minutes.", "These runs were for 5 cuts of its faces together."]}}